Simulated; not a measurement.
{"series": "Core levels of the products of the adsorption of Cl2 on Ru(0001)", "what_changes": "how the surface is ended", "about": "These values are gathered from the members' own records, and the series may have further members that aren't given here. A pair of members is compared in the methods that have both. The methods disagree on it if two put it in opposite orders, each by more than any stated margin, and it's otherwise too close to tell if one is within that margin. Signs are counted likewise. A percentage is null where the mean size is within the margin. Agreement between methods doesn't show that they're right.", "quantities": [{"quantity": "Cl 2p3/2 binding energy from the Fermi level, in eV", "methods_and_checks": ["Plane-wave PAW DFT in VASP 6.6.1, as the difference of total energies with and without a core hole, corrected on a surface for the hole's periodic images. Each functional takes the same structure, which r²SCAN+rVV10 in our DFT code relaxed, mostly from a learned potential's proposal. Each element's binding energies are tied to one measured line, so the functionals' agreement on their size shows little, and it's their changes between members that test them. The runs have a frozen core, and on our test molecules r²SCAN's 2p shifts of Al, Si, P and S were on average 6 to 7% larger than all-electron PySCF's, by up to 0.6 eV, and some metals' were off by as large a share or more. A small shift whose initial- and final-state parts nearly cancel can be off by a larger one. A member with unlike atoms of an element gives the sort that its note names. Unless the quantity names an element, that atom can be of another element from one member to the next, as the one that binds comes first. Outside metals each face has its own zero, its vacuum level, so a change of binding energy between faces includes that of their potentials, and spectra wouldn't show it as it stands. Members can differ in their site and coverage, and their own records have the known errors."], "members": [{"member": "bare Ru(0001)", "note": "2p3/2 of Cl, bonded to 3 Ru of the surface", "r²SCAN": 198.84, "RPBE": 198.91, "PBEsol": 198.96}, {"member": "Ru(0001), with a full layer of H in fcc hollows", "note": "2p3/2 of Cl, bonded to 3 Ru of the surface", "r²SCAN": 198.59, "RPBE": 198.67, "PBEsol": 198.77}, {"member": "Ru(0001), with a quarter layer of O in hcp hollows (2×2)", "note": "2p3/2 of Cl, bonded to 3 Ru of the surface", "r²SCAN": 198.5, "RPBE": 198.59, "PBEsol": 198.66}], "agreement": {"margin": 0.1, "all methods": {"on_each_member's_sign": {"agree": 3, "disagree": 0}, "on_each_pair's_order": {"agree": 2, "disagree": 0, "too_close_to_tell": 1}}, "RPBE against r²SCAN": {"on_each_member's_sign": {"agree": 3, "disagree": 0}, "on_each_pair's_order": {"agree": 2, "disagree": 0, "too_close_to_tell": 1}, "mean_difference": 0.08, "mean_absolute_difference_as_percent_of_the_mean_size": 0.0, "mean_absolute_difference_in_changes_between_members_as_percent_of_their_mean_size": 5.9}, "PBEsol against r²SCAN": {"on_each_member's_sign": {"agree": 3, "disagree": 0}, "on_each_pair's_order": {"agree": 2, "disagree": 0, "too_close_to_tell": 1}, "mean_difference": 0.153, "mean_absolute_difference_as_percent_of_the_mean_size": 0.1, "mean_absolute_difference_in_changes_between_members_as_percent_of_their_mean_size": 17.6}}}, {"quantity": "shift from free Cl2's Cl bonded to Cl, in eV", "methods_and_checks": ["Plane-wave PAW DFT in VASP 6.6.1, as the difference of total energies with and without a core hole, corrected on a surface for the hole's periodic images. Each functional takes the same structure, which r²SCAN+rVV10 in our DFT code relaxed, mostly from a learned potential's proposal. Each element's binding energies are tied to one measured line, so the functionals' agreement on their size shows little, and it's their changes between members that test them. The runs have a frozen core, and on our test molecules r²SCAN's 2p shifts of Al, Si, P and S were on average 6 to 7% larger than all-electron PySCF's, by up to 0.6 eV, and some metals' were off by as large a share or more. A small shift whose initial- and final-state parts nearly cancel can be off by a larger one. A member with unlike atoms of an element gives the sort that its note names. Unless the quantity names an element, that atom can be of another element from one member to the next, as the one that binds comes first. Outside metals each face has its own zero, its vacuum level, so a change of binding energy between faces includes that of their potentials, and spectra wouldn't show it as it stands. Members can differ in their site and coverage, and their own records have the known errors."], "members": [{"member": "bare Ru(0001)", "note": "2p3/2 of Cl, bonded to 3 Ru of the surface; counted from free Cl2's Cl bonded to Cl", "r²SCAN": -4.04, "RPBE": -4.06, "PBEsol": -3.78}, {"member": "Ru(0001), with a full layer of H in fcc hollows", "note": "2p3/2 of Cl, bonded to 3 Ru of the surface; counted from free Cl2's Cl bonded to Cl", "r²SCAN": -4.33, "RPBE": -4.33, "PBEsol": -4.11}, {"member": "Ru(0001), with a quarter layer of O in hcp hollows (2×2)", "note": "2p3/2 of Cl, bonded to 3 Ru of the surface; counted from free Cl2's Cl bonded to Cl", "r²SCAN": -4.21, "RPBE": -4.22, "PBEsol": -3.95}], "agreement": {"margin": 0.1, "all methods": {"on_each_member's_sign": {"agree": 3, "disagree": 0}, "on_each_pair's_order": {"agree": 3, "disagree": 0}}, "RPBE against r²SCAN": {"on_each_member's_sign": {"agree": 3, "disagree": 0}, "on_each_pair's_order": {"agree": 3, "disagree": 0}, "mean_difference": -0.01, "mean_absolute_difference_as_percent_of_the_mean_size": 0.2, "mean_absolute_difference_in_changes_between_members_as_percent_of_their_mean_size": 6.9}, "PBEsol against r²SCAN": {"on_each_member's_sign": {"agree": 3, "disagree": 0}, "on_each_pair's_order": {"agree": 3, "disagree": 0}, "mean_difference": 0.247, "mean_absolute_difference_as_percent_of_the_mean_size": 5.9, "mean_absolute_difference_in_changes_between_members_as_percent_of_their_mean_size": 13.8}}}, {"quantity": "shift from the substrate's own line, of a surface atom that the species has changed, in eV", "methods_and_checks": ["Plane-wave PAW DFT in VASP 6.6.1, as the difference of total energies with and without a core hole, corrected on a surface for the hole's periodic images. Each functional takes the same structure, which r²SCAN+rVV10 in our DFT code relaxed, mostly from a learned potential's proposal. Each element's binding energies are tied to one measured line, so the functionals' agreement on their size shows little, and it's their changes between members that test them. The runs have a frozen core, and on our test molecules r²SCAN's 2p shifts of Al, Si, P and S were on average 6 to 7% larger than all-electron PySCF's, by up to 0.6 eV, and some metals' were off by as large a share or more. A small shift whose initial- and final-state parts nearly cancel can be off by a larger one. A member with unlike atoms of an element gives the sort that its note names. Unless the quantity names an element, that atom can be of another element from one member to the next, as the one that binds comes first. Outside metals each face has its own zero, its vacuum level, so a change of binding energy between faces includes that of their potentials, and spectra wouldn't show it as it stands. Members can differ in their site and coverage, and their own records have the known errors."], "members": [{"member": "bare Ru(0001)", "note": "3d5/2 of surface Ru bonded to 9 Ru, and to Cl of the species", "r²SCAN": -0.3, "RPBE": -0.29, "PBEsol": -0.27}, {"member": "Ru(0001), with a full layer of H in fcc hollows", "note": "3d5/2 of surface Ru bonded to 2 H and 9 Ru, and to Cl of the species", "r²SCAN": -0.12, "RPBE": -0.11, "PBEsol": -0.12}, {"member": "Ru(0001), with a quarter layer of O in hcp hollows (2×2)", "note": "3d5/2 of surface Ru bonded to 9 Ru, and to Cl of the species", "r²SCAN": -0.45, "RPBE": -0.41, "PBEsol": -0.39}], "agreement": {"margin": 0.1, "all methods": {"on_each_member's_sign": {"agree": 3, "disagree": 0}, "on_each_pair's_order": {"agree": 3, "disagree": 0}}, "RPBE against r²SCAN": {"on_each_member's_sign": {"agree": 3, "disagree": 0}, "on_each_pair's_order": {"agree": 3, "disagree": 0}, "mean_difference": 0.02, "mean_absolute_difference_as_percent_of_the_mean_size": 6.9, "mean_absolute_difference_in_changes_between_members_as_percent_of_their_mean_size": 9.1}, "PBEsol against r²SCAN": {"on_each_member's_sign": {"agree": 3, "disagree": 0}, "on_each_pair's_order": {"agree": 3, "disagree": 0}, "mean_difference": 0.03, "mean_absolute_difference_as_percent_of_the_mean_size": 10.3, "mean_absolute_difference_in_changes_between_members_as_percent_of_their_mean_size": 18.2}}}]}